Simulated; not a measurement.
{"formula": "Li3BiO3", "space_group": "P-1", "property": "electric field gradients and quadrupole couplings", "method": {"name": "r²SCAN", "program": "dft", "known_error": "In our tests on 74 crystals, 83 quadrupole couplings of various elements lay typically 10% from the measured ones, and within 25% four times in five, though small ones can be far off."}, "notes": ["The gradients are for atoms at rest. Vzz is the tensor's principal value of largest size. A coupling is the size of eQVzz/h, for the isotope's tabulated quadrupole moment Q (Stone, IAEA, INDC(NDS)-0833, 2021, and for Bi arXiv:2503.19488). A site's number counts its element's sites in the structure's order. The gradients are calculated with harder PAW data than usual, which can change the gradients at elements other than Bi by about a tenth.", "Spin–orbit coupling is left out, which can move the gradients at and beside Bi. In our tests it moved some heavy elements' by next to nothing, and Bi's in Bi₂Se₃ by over half."], "caution": "Some of these results are doubtful; see the notes after them.", "structure": {"cell": {"a": 8.982, "b": 9.23, "c": 9.681, "alpha": 65.66, "beta": 72.61, "gamma": 88.91}, "sites": [["Li", "2i", 0.0024, 0.3725, 0.1106], ["Li", "2i", 0.0236, 0.7805, 0.445], ["Li", "2i", 0.0237, 0.2232, 0.9468], ["Li", "2i", 0.0786, 0.9234, 0.6256], ["Li", "2i", 0.1511, 0.6081, 0.6553], ["Li", "2i", 0.1783, 0.9693, 0.1585], ["Li", "2i", 0.1571, 0.0623, 0.7887], ["Li", "2i", 0.186, 0.3527, 0.5942], ["Li", "2i", 0.3424, 0.8816, 0.3595], ["Li", "2i", 0.3994, 0.5868, 0.4972], ["Li", "2i", 0.4205, 0.0132, 0.9134], ["Li", "2i", 0.421, 0.1717, 0.566], ["Bi", "2i", 0.2194, 0.6443, 0.2276], ["Bi", "2i", 0.2491, 0.2101, 0.3063], ["Bi", "2i", 0.3393, 0.759, 0.7974], ["Bi", "2i", 0.343, 0.3429, 0.8598], ["O", "2i", 0.0341, 0.2955, 0.3177], ["O", "2i", 0.0273, 0.7744, 0.2357], ["O", "2i", 0.1182, 0.836, 0.8398], ["O", "2i", 0.1298, 0.448, 0.8828], ["O", "2i", 0.1486, 0.9852, 0.3625], ["O", "2i", 0.1972, 0.5826, 0.4618], ["O", "2i", 0.2117, 0.1636, 0.542], ["O", "2i", 0.2195, 0.1207, 0.9466], ["O", "2i", 0.3595, 0.7464, 0.5828], ["O", "2i", 0.3758, 0.852, 0.142], ["O", "2i", 0.3864, 0.3639, 0.632], ["O", "2i", 0.4606, 0.9798, 0.7237]], "relaxed_in": "r²SCAN", "starting_structure": "a measured one from the Crystallography Open Database"}, "values": {"sites": {"Li1": {"Vzz_1e21_V_per_m2": 0.158, "asymmetry": 0.98, "isotope": "7Li", "quadrupole_coupling_size_MHz": 0.153, "highest_NQR_line_MHz": 0.088}, "Li2": {"Vzz_1e21_V_per_m2": -0.157, "asymmetry": 0.31, "isotope": "7Li", "quadrupole_coupling_size_MHz": 0.152, "highest_NQR_line_MHz": 0.077}, "Li3": {"Vzz_1e21_V_per_m2": -0.133, "asymmetry": 0.43, "isotope": "7Li", "quadrupole_coupling_size_MHz": 0.129, "highest_NQR_line_MHz": 0.066}, "Li4": {"Vzz_1e21_V_per_m2": 0.149, "asymmetry": 0.16, "isotope": "7Li", "quadrupole_coupling_size_MHz": 0.144, "highest_NQR_line_MHz": 0.072}, "Li5": {"Vzz_1e21_V_per_m2": 0.143, "asymmetry": 0.23, "isotope": "7Li", "quadrupole_coupling_size_MHz": 0.138, "highest_NQR_line_MHz": 0.07}, "Li6": {"Vzz_1e21_V_per_m2": -0.177, "asymmetry": 0.25, "isotope": "7Li", "quadrupole_coupling_size_MHz": 0.171, "highest_NQR_line_MHz": 0.086}, "Li7": {"Vzz_1e21_V_per_m2": 0.21, "asymmetry": 0.57, "isotope": "7Li", "quadrupole_coupling_size_MHz": 0.208, "highest_NQR_line_MHz": 0.109}, "Li8": {"Vzz_1e21_V_per_m2": 0.181, "asymmetry": 0.43, "isotope": "7Li", "quadrupole_coupling_size_MHz": 0.175, "highest_NQR_line_MHz": 0.09}, "Li9": {"Vzz_1e21_V_per_m2": 0.149, "asymmetry": 0.17, "isotope": "7Li", "quadrupole_coupling_size_MHz": 0.144, "highest_NQR_line_MHz": 0.072}, "Li10": {"Vzz_1e21_V_per_m2": 0.143, "asymmetry": 0.46, "isotope": "7Li", "quadrupole_coupling_size_MHz": 0.138, "highest_NQR_line_MHz": 0.072}, "Li11": {"Vzz_1e21_V_per_m2": -0.158, "asymmetry": 0.62, "isotope": "7Li", "quadrupole_coupling_size_MHz": 0.153, "highest_NQR_line_MHz": 0.081}, "Li12": {"Vzz_1e21_V_per_m2": 0.168, "asymmetry": 0.47, "isotope": "7Li", "quadrupole_coupling_size_MHz": 0.163, "highest_NQR_line_MHz": 0.084}, "Bi1": {"Vzz_1e21_V_per_m2": -56.3, "asymmetry": 0.25, "Vzz_axis": "at 52° to its shortest bond (to O)", "isotope": "209Bi", "quadrupole_coupling_size_MHz": 575, "highest_NQR_line_MHz": 95.3}, "Bi2": {"Vzz_1e21_V_per_m2": -59.6, "asymmetry": 0.12, "Vzz_axis": "at 55° to its shortest bond (to O)", "isotope": "209Bi", "quadrupole_coupling_size_MHz": 608, "highest_NQR_line_MHz": 101}, "Bi3": {"Vzz_1e21_V_per_m2": -45.6, "asymmetry": 0.15, "Vzz_axis": "at 61° to its shortest bond (to O)", "isotope": "209Bi", "quadrupole_coupling_size_MHz": 465, "highest_NQR_line_MHz": 77.4}, "Bi4": {"Vzz_1e21_V_per_m2": -60.1, "asymmetry": 0.32, "Vzz_axis": "at 52° to its shortest bond (to O)", "isotope": "209Bi", "quadrupole_coupling_size_MHz": 613, "highest_NQR_line_MHz": 101}, "O1": {"Vzz_1e21_V_per_m2": 6.82, "asymmetry": 0.05, "isotope": "17O", "quadrupole_coupling_size_MHz": 4.22, "highest_NQR_line_MHz": 1.27}, "O2": {"Vzz_1e21_V_per_m2": 8.35, "asymmetry": 0.14, "isotope": "17O", "quadrupole_coupling_size_MHz": 5.17, "highest_NQR_line_MHz": 1.54}, "O3": {"Vzz_1e21_V_per_m2": 8.14, "asymmetry": 0.07, "isotope": "17O", "quadrupole_coupling_size_MHz": 5.04, "highest_NQR_line_MHz": 1.51}, "O4": {"Vzz_1e21_V_per_m2": 6.57, "asymmetry": 0.11, "isotope": "17O", "quadrupole_coupling_size_MHz": 4.07, "highest_NQR_line_MHz": 1.22}, "O5": {"Vzz_1e21_V_per_m2": 7.86, "asymmetry": 0.16, "isotope": "17O", "quadrupole_coupling_size_MHz": 4.87, "highest_NQR_line_MHz": 1.45}, "O6": {"Vzz_1e21_V_per_m2": 7.44, "asymmetry": 0.06, "isotope": "17O", "quadrupole_coupling_size_MHz": 4.61, "highest_NQR_line_MHz": 1.38}, "O7": {"Vzz_1e21_V_per_m2": 7.89, "asymmetry": 0.11, "isotope": "17O", "quadrupole_coupling_size_MHz": 4.89, "highest_NQR_line_MHz": 1.46}, "O8": {"Vzz_1e21_V_per_m2": 8.63, "asymmetry": 0.06, "isotope": "17O", "quadrupole_coupling_size_MHz": 5.35, "highest_NQR_line_MHz": 1.6}, "O9": {"Vzz_1e21_V_per_m2": 7.75, "asymmetry": 0.23, "isotope": "17O", "quadrupole_coupling_size_MHz": 4.8, "highest_NQR_line_MHz": 1.42}, "O10": {"Vzz_1e21_V_per_m2": 6.76, "asymmetry": 0.05, "isotope": "17O", "quadrupole_coupling_size_MHz": 4.18, "highest_NQR_line_MHz": 1.25}, "O11": {"Vzz_1e21_V_per_m2": 8.39, "asymmetry": 0.11, "isotope": "17O", "quadrupole_coupling_size_MHz": 5.19, "highest_NQR_line_MHz": 1.55}, "O12": {"Vzz_1e21_V_per_m2": 7.0, "asymmetry": 0.24, "isotope": "17O", "quadrupole_coupling_size_MHz": 4.33, "highest_NQR_line_MHz": 1.28}}}, "ground_state": {"method": "r²SCAN", "program": "dft", "energy_above_hull_meV_per_atom": 0, "magnetic_order": "none"}, "notes_on_the_results": {"notes": ["By Löwdin's projections, Bi1's p orbital along the axis of Vzz holds 0.84 electrons, and the two across it 0.59 each on average; Bi2's p orbital along the axis of Vzz holds 0.85 electrons, and the two across it 0.59 each on average; Bi4's p orbital along the axis of Vzz holds 0.85 electrons, and the two across it 0.59 each on average. These counts move charge from anions to cations, so they compare only between sites with like neighbours, and to about 0.03 electron. In our tests such counts followed large changes of a gradient, but not always those of about 10%.", "Where the asymmetry is near 1, Vzz's sign and axis say little.", "The remaining notes are on the crystal's structure and ground state.", "Without spin–orbit coupling, a wide gap in r²SCAN of an oxide of Bi is typically within about 10% of the measured edge of absorption."]}, "run_times": {"this_property": ["r²SCAN single point with electric field gradients (56 atoms, 64 k-points, 800 eV cutoff): 1.9 min on 16 vCPUs (AMD EPYC).", "r²SCAN single point (56 atoms, 64 k-points): 56 s on 16 vCPUs (AMD EPYC).", "Together these used 45 vCPU-minutes."]}}